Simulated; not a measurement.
{"formula": "Tb(OH)2Cl", "space_group": "P2_1/m", "property": "band gap", "method": {"name": "HSE06, without phonons or spin–orbit coupling", "program": "our DFT code"}, "notes": ["Real 4f levels can lie within the gap, and absorb light below it.", "The remaining notes are on the crystal's structure and ground state.", "Tb is calculated as trivalent, with its 4f electrons held in the core, so their moment and levels are left out. Its PAW file is pslibrary's, regenerated with an added f projector that was set by agreement with VASP."], "structure": {"cell": {"a": 6.183, "b": 3.656, "c": 6.654, "beta": 108.07}, "sites": [["Tb", "2e", 0.2094, 0.25, 0.383], ["O", "2e", 0.0538, 0.25, 0.6611], ["O", "2e", 0.603, 0.25, 0.4117], ["H", "2e", 0.156, 0.25, 0.8045], ["H", "2e", 0.6209, 0.25, 0.2724], ["Cl", "2e", 0.7365, 0.25, 0.9309]], "relaxed_in": "r²SCAN", "starting_structure": "a measured one from the Crystallography Open Database"}, "values": {"band_gap_eV": 6.22, "gap_type": "direct", "valence_top_at": "Γ", "conduction_bottom_at": "Γ", "least_direct_gap_eV": 6.22}, "ground_state": {"method": "r²SCAN", "program": "our DFT code", "energy_above_hull_meV_per_atom": 0, "band_gap_eV": 5.26, "magnetic_order_without_4f_moments": "none"}, "notes_on_the_results": {"notes": ["The remaining notes are on the crystal's structure and ground state.", "Tb's filled 4f level can really lie above the anions' bands, and narrow the gap greatly. Tb₂O₃'s measured optical gap is 3.8 eV (quoted by Gillen et al., arXiv:1208.0503), while in our test HSE06 gave 5.1 with Tb's 4f shell frozen."], "on_the_method": {"known_error": "In our tests on 19 crystals other than halides to which it gave over 6 eV, HSE06 missed the measured gap, mostly an edge of absorption, by 0.65 eV on average, and was usually too narrow."}}, "run_times": {"this_property": ["Our DFT code, HSE06 single point with band energies (12 atoms, 45 k-points, bands at 3 k-points): 29 s on 16 vCPUs (AMD EPYC)."]}}